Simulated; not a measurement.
{"material": "amorphous Ta₄₂Te₅₈ oxide", "nominal_atomic_percent": {"O": 68.85, "Ta": 13.08, "Te": 18.07}, "how_its_cells_were_made": "The learned potential PET-MAD-S 1.6 cooled 6 melts of about 100 atoms (starting temperature 3600 to 4400 K) at 78 to 96 K/ps, with its pressure corrected to DFT's, to 45% of their starting temperature, and then to 300 K in a few ps. VASP, in r²SCAN+rVV10 without spin, then relaxed each glass's atoms and volume at 0 K. Springs kept the hot anions from pairing. So fast a quench leaves more disorder than a real glass has, and the composition may really crystallise or unmix.", "cell": "Number 4 of 6. One cell's values scatter about the glass's.", "atoms_in_the_cell": {"O": 66, "Ta": 12, "Te": 18}, "structure": {"method": "A learned potential's quench, last relaxed in r²SCAN+rVV10 by our DFT code.", "cubic_cell_side_angstrom": 11.433, "positions_angstrom": {"O": [[7.94, 7.94, 0.75], [1.21, 5.53, 10.33], [10.72, 0.52, 4.78], [10.47, 8.72, 1.71], [7.46, 7.39, 9.69], [2.22, 5.5, 6.16], [3.92, 5.03, 9.98], [0.75, 3.88, 0.95], [3.8, 10.35, 4.5], [5.42, 7.01, 7.94], [7.01, 4.8, 6.8], [7.4, 4.53, 1.94], [3.44, 7.68, 11.13], [2.77, 7.77, 4.68], [1.33, 8.15, 6.73], [5.84, 8.68, 3.44], [4.68, 4.2, 6.37], [0.39, 10.83, 8.44], [8.09, 10.55, 0.11], [0.48, 1.7, 7.04], [6.73, 2.14, 5.67], [10.63, 6.06, 0.97], [2.51, 2.75, 2.19], [9.54, 6.44, 3.43], [3.91, 9.24, 7.24], [6.79, 4.89, 9.51], [9.93, 3.57, 2.81], [7.71, 10.28, 8.97], [3.33, 9.21, 2.11], [3.87, 0.43, 2.2], [0.24, 8.18, 4.1], [10.95, 3.7, 5.65], [0.78, 2.81, 9.95], [8.18, 2.22, 0.76], [8.99, 10.01, 3.82], [4.59, 4.16, 1.39], [10.07, 9.67, 6.35], [0.67, 4.45, 8.02], [5.64, 10.14, 0.94], [10.9, 1.82, 0.23], [1.2, 0.69, 1.89], [5.79, 0.46, 10.1], [10.54, 10.66, 11.25], [2.55, 9.59, 9.54], [4.21, 1.89, 4.55], [9.51, 0.67, 7.36], [2.96, 3.29, 7.89], [8.37, 7.53, 7.2], [9.29, 5.53, 8.44], [0.51, 5.61, 3.78], [4.28, 6.58, 2.55], [1.75, 0.37, 10.79], [9.53, 0.51, 2.17], [3.63, 4.49, 4.04], [1.51, 7.25, 1.7], [8.8, 1.23, 9.76], [6.15, 6.29, 4.74], [2.95, 2.85, 10.89], [7.45, 10.77, 6.23], [6.11, 0.0, 3.71], [10.69, 6.36, 6.05], [5.96, 6.04, 0.18], [1.43, 10.67, 5.92], [5.2, 9.09, 9.65], [8.36, 4.35, 4.81], [10.05, 7.96, 10.25]], "Ta": [[6.37, 10.31, 10.54], [9.51, 9.08, 0.1], [11.15, 7.13, 2.6], [2.79, 9.33, 5.73], [9.4, 0.8, 0.09], [1.41, 2.06, 0.42], [1.16, 6.9, 5.37], [4.9, 10.23, 2.65], [11.16, 11.33, 6.62], [7.03, 6.17, 8.12], [10.05, 4.79, 4.29], [2.23, 4.0, 9.46]], "Te": [[3.83, 8.07, 8.91], [10.13, 7.06, 7.8], [8.08, 2.93, 2.51], [2.92, 3.76, 5.91], [7.84, 0.56, 8.21], [11.1, 4.75, 11.13], [8.36, 9.31, 5.51], [5.33, 4.28, 10.98], [10.83, 3.21, 7.48], [2.54, 1.18, 3.27], [6.26, 4.23, 5.16], [2.23, 8.67, 0.68], [3.15, 4.96, 2.31], [7.83, 6.32, 11.17], [6.11, 6.86, 2.94], [10.61, 10.87, 3.22], [5.51, 0.73, 5.36], [2.1, 11.33, 9.04]]}}, "density": {"method": "The volume that VASP's r²SCAN+rVV10 gave after the learned potential's quench.", "known_error": "It was 4% from the measured density (root mean square) in 45 oxide glasses and dense films.", "g_per_cm3": 6.14}, "thermal_conductivity": {"method": "Calculated by the harmonic theory of Allen and Feldman, in r²SCAN+rVV10 without spin, by our plane-wave PAW DFT code. That relaxed the cell's atoms again at its volume, to 0.003 eV/Å, and found its force constants by perturbation theory, at 500 eV and Γ. They were interpolated to 4×4×4 wavevectors, with the long-ranged forces of the Born charges. A mode's diffusivity sums its couplings to the others by the heat flux, and we gave that sum's delta function a Gaussian's standard deviation of 1 meV, which is four spacings of the lower half of the modes. The modes have Bose–Einstein statistics, and the structure is frozen at every temperature. Anharmonicity, the long free paths of sound waves, any electrons' heat and a film's interfaces are left out.", "known_error": "It usually reads low, and it failed its check on films. For about 55 bulk oxide glasses at room temperature, it gave a median 0.8 of the measured value, and 0.65 to 1.1 for eight in ten. About a quarter of those were measured as diffusivities, which we multiplied by our own heat capacities. For 19 oxide and nitride films the median was 0.8 too, but that range was 0.5 to 1.6, and it predicted the changes between one laboratory's films no better than assuming none. In–Zn and In–Ga–Zn oxides read 0.45 to 0.75, and no oxide of Hf or Zr could be checked. Other temperatures are nearly unchecked, and the cold values can be much lower still, as Si₃N₄'s was at 100 K.", "at_300_k_w_per_m_k": 0.51, "along_x_y_and_z_at_300_k_w_per_m_k": [0.487, 0.471, 0.572], "by_temperature_w_per_m_k": {"100 K": 0.29, "150 K": 0.374, "200 K": 0.434, "250 K": 0.477, "300 K": 0.51, "400 K": 0.552, "500 K": 0.577, "600 K": 0.592}}, "dielectric_response": {"method": "Perturbation theory in r²SCAN+rVV10 by our DFT code, on a shifted 2×2×2 mesh, with the ions' part from the harmonic modes at Γ. One soft mode can dominate that part in a cell.", "known_error": "These weren't themselves checked against measurements. In 356 oxide cells both constants were a median 2% above those of a method in VASP, whose static constant erred by about 25% against measured oxides. That one was 1.6 to 1.8 times too high for five of nine films with much La or Zr, and only 0.4 to 0.6 of the four highest measured constants, those of Nb₂O₅, SrTa₂O₆, LaLuO₃ and a bismuth borate.", "electronic_dielectric_constant": 4.23, "static_dielectric_constant": 18.9, "mean_born_charges_e": {"O": -2.29, "Ta": 6.18, "Te": 4.26}}, "run_times": ["r²SCAN+rVV10 relaxation, perturbation theory with a field and Allen–Feldman sums in our DFT code (96 atoms): 632 s on 16 vCPUs (AMD EPYC)."]}